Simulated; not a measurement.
{"formula": "Mg3HgSe4", "space_group": "P-43m", "property": "point defect", "of": {"defect": "Cr on Mg's site"}, "method": {"name": "r²SCAN+rVV10 supercell at one k-point, searched from several starting structures in PBEsol, corrected for its size, and set against HSE06's band edges", "program": "VASP 6.6.1, with our DFT code for the band edges and the permittivity, and pydefect 0.10.1 for the correction", "known_error": "Twenty-nine levels of Ti to Cu, nearly all in tetrahedral semiconductors, were 0.2 eV from measured ones on average, but both in gaps of over 3.5 eV were 0.8 too high; formation energies were 0.5 eV off for Schottky and Frenkel pairs, nearly all in halides, and a like calculation of neutral oxygen vacancies was 0.8 eV off."}, "notes": ["Charges from +4 to −4 were calculated, in a supercell of 48 atoms whose images lie 10.4 Å apart. There, at one mean-value k-point, away from Γ, VASP relaxed 46 defect structures with PBEsol, and then, with r²SCAN+rVV10, the best at each charge that the defect held. A relaxation stops, often at its first step in the second functional, once it is predicted to gain under 4 meV more in the first or 8 meV in the second, and that gain is counted. One that runs out of steps may have up to 50 meV left. The size correction (after Kumagai and Oba) uses a static permittivity of 9.2.", "Where Cr has a partly filled d or f shell, its levels are less sure, since r²SCAN misplaces such a shell.", "The remaining notes are on the crystal's structure and ground state.", "The gap in r²SCAN+rVV10 is typically 20 to 30% too narrow, by our tests.", "With spin–orbit coupling a gap in r²SCAN+rVV10 is usually too narrow, so it needn't be nearer the real one than the gap without."], "caution": "Some of these results are doubtful; see the notes after them.", "values": {"host_band_gap_eV": 2.33, "stable_charges": [2, 1, 0], "transition_levels": [{"charges": "+2/+1", "above_valence_band_eV": 0.37, "below_conduction_band_eV": 1.96}, {"charges": "+1/0", "above_valence_band_eV": 1.14, "below_conduction_band_eV": 1.2}], "formation_energy_with_fermi_level_at_valence_band_top_eV": {"+3": 0.23, "+2": -0.21, "+1": 0.17, "0": 1.3, "-1": 3.72}, "formation_energy_with_fermi_level_in_mid_gap_eV": 1.3, "growth_for_these_energies": {"favours_the_defect": "most", "chemical_potentials_from_elements_at_0_K_eV": {"Cr": -1.42, "Mg": -2.44}, "in_equilibrium_with": ["the phases into which the crystal would decompose, in its place", "elemental Hg", "solid HgSe from the Materials Project", "solid MgSe from the Materials Project", "solid HgCr₂Se₄ from the Materials Project"]}, "unpaired_electrons": {"+2": 2, "+1": 3, "0": 4}, "capture_of_a_carrier": {"charge_before": 1, "captures": "electron", "zero_phonon_line_eV": 1.19, "relaxation_energy_eV": 0.38, "mean_phonon_energy_meV": 24, "huang_rhys_factor": 15.8, "classical_barrier_to_nonradiative_capture_eV": 0.43, "emission_peak_if_radiative_eV": 0.81, "emission_width_at_300_K_eV": 0.34}}, "structure": {"cell": {"a": 5.979}, "sites": [["Mg", "3c", 0, 0.5, 0.5], ["Hg", "1a", 0, 0, 0], ["Se", "4e", 0.2575, 0.2575, 0.2575]], "relaxed_in": "r²SCAN+rVV10", "starting_structure": "a calculated one, made by putting other elements into a structure from the Materials Project or the Crystallography Open Database and relaxing it with the learned potential PET-OMat"}, "ground_state": {"method": "r²SCAN+rVV10", "program": "our DFT code", "energy_above_hull_meV_per_atom": 31, "magnetic_order": "none"}, "notes_on_the_results": {"notes": ["Aligned by the mean electrostatic potential, HSE06's valence-band top lies 0.31 eV below r²SCAN+rVV10's, and its conduction-band bottom 0.19 eV above r²SCAN+rVV10's, whose gap is 1.83 eV with the supercell's settings. These values leave out spin–orbit coupling, which narrows the ground state's gap by 0.12 eV. Unless it is said below, a deep level stays put while those edges move, so its depth changes by that edge's shift.", "No negative state was found to be stable in the gap (though the crossing (0/−1) lies only 0.09 eV inside the conduction band).", "At a charge of +2, with two unpaired electrons and 85% of the atoms' spin on one Cr, it has 4 Se at 2.36 Å, where Mg had 4 Se at 2.56 Å. At a charge of +1, with three unpaired electrons and 91% of the atoms' spin on one Cr, it has 4 Se at 2.45 Å, where Mg had 4 Se at 2.56 Å. At a charge of 0, with four unpaired electrons and 95% of the atoms' spin on one Cr, it has 4 Se at 2.53 Å, where Mg had 4 Se at 2.56 Å.", "These energies put the crystal 31 meV per atom above its competing phases of other formulas, so it is taken as level with them, which narrows the chemical potentials' range or fixes them.", "At a charge of +1 the defect can capture an electron from the conduction-band bottom, which frees 1.19 eV. The atoms then move, by 4.2 amu^½ Å in mass-weighted distance, and give 0.38 eV to phonons, so the emission peaks at 0.81 eV. Of that relaxation, 0.13 eV is the correction for the cell's size, mostly for the ions' polarisation beyond it. The motion and its forces are only those within the cell. By the forces that set off that motion, the phonons' mean energy is 24 meV, and so the Huang–Rhys factor is 16. That makes the band 0.23 eV wide at half its height in the cold, and 0.34 eV at 300 K. The two states' parabolas cross 0.43 eV up, which is the classical barrier to capture without light. Any error in HSE06's gap passes into these energies. Stiff modes rule the phonons' mean energy, so the Huang–Rhys factor is a lower bound. This isn't the light of a transition within Cr's own d or f shells, which wasn't calculated. In our tests in GaN, this method's emission peaks were 0.15 to 0.9 eV too low.", "With the Fermi level at the valence-band top, the formation energy is 1.49 eV at a charge of +4, 8.40 eV at −2, 11.99 eV at −3 and 14.10 eV at −4. By these runs those charges are never stable, and in a larger cell the defect may not keep them.", "With the Fermi level less than 0.10 eV above the valence-band top its energy is below zero, so it would form until it had pushed the Fermi level back.", "The size correction reaches 1.6 eV, so the energy at a charge of +3 is less sure. Only the nearest neighbours are listed, so longer bonds may be left out.", "Another form of this crystal is 1 meV per atom lower, so this one may be unstable to a distortion that this supercell can't hold."]}, "run_times": {"this_property": ["Our DFT code, r²SCAN single point, 2 runs (8 atoms): 7 s (54 k-points) and 8 s (256 k-points) on 4 vCPUs.", "Our DFT code, r²SCAN single point with band energies, 2 runs (8 atoms, 54 k-points): 6 s (bands at 2 k-points) and 9 s (bands at 19 k-points) on 4 vCPUs.", "Our DFT code, HSE06 single point (8 atoms, 54 k-points): 16 s on 16 vCPUs (AMD EPYC).", "Our DFT code, r²SCAN single point with band energies (8 atoms, 5×5×5 k-mesh, bands at 4 k-points): 8 s on 4 vCPUs (Intel Xeon 6975P-C).", "Our DFT code, r²SCAN DFPT Γ-point phonons, permittivity and Born charges with their ground state (8 atoms, 5×5×5 k-mesh, further k-points of its own for the field's response): 93 s on 4 vCPUs (Intel Xeon 6975P-C).", "pydefect, finite-size charge corrections, 53 runs: 2 to 3 s each on 4 vCPUs (AMD EPYC), summing to 2.3 min.", "Its runs, timed or not, include those on the perfect crystal, and any on an element, but not those behind its hull of competing phases."]}}